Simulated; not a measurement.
{"formula": "Ba3Y2O6", "space_group": "I4/mmm", "property": "point defect", "of": {"defect": "O vacancy", "site": ["O", "8g", 0, 0.5, 0.0826]}, "method": {"name": "HSE06 supercell at one k-point, with the atoms held where r²SCAN left them after a search in PBEsol, and corrected for its size", "program": "VASP 6.6.1, with our DFT code for the band gap and the permittivities, and pydefect 0.10.1 for the correction", "known_error": "Seven anion vacancies' levels were 0.5 eV from measured ones on average."}, "notes": ["The remaining notes are on the crystal's structure and ground state.", "The gap in r²SCAN is typically 20 to 30% too narrow, by our tests."], "caution": "Some of these results are doubtful; see the notes after them.", "values": {"host_band_gap_eV": 3.99, "stable_charges": [2, 1, 0], "further_charges_may_be_stable": true, "transition_levels": [{"charges": "+2/+1", "above_valence_band_eV": 2.93, "below_conduction_band_eV": 1.06}, {"charges": "+1/0", "above_valence_band_eV": 3.63, "below_conduction_band_eV": 0.36}]}, "structure": {"cell": {"a": 4.374, "c": 21.475}, "sites": [["Ba", "2a", 0, 0, 0], ["Ba", "4e", 0, 0, 0.1828], ["Y", "4e", 0, 0, 0.3987], ["O", "4e", 0, 0, 0.3001], ["O", "8g", 0, 0.5, 0.0826]], "relaxed_in": "r²SCAN", "starting_structure": "a calculated one from the Materials Project"}, "ground_state": {"method": "r²SCAN", "program": "our DFT code", "energy_above_hull_meV_per_atom": 48, "magnetic_order": "none"}, "notes_on_the_results": {"notes": ["Charges from +2 to 0 were calculated, in a supercell of 55 atoms whose images lie 9.8 Å apart. There, at one mean-value k-point, away from Γ, VASP relaxed eight defect structures with PBEsol, and then, with r²SCAN, the best at each charge that the defect held. A relaxation stops, often at its first step in the second functional, once it is predicted to gain under 4 meV more in the first or 8 meV in the second, and that gain is counted. One that runs out of steps may have up to 50 meV left. The size correction (after Kumagai and Oba) uses a static permittivity of 21 to 59 by axis. Of two sites it is on the one that is lowest at a charge of +2, by 0.38 eV in PBEsol. Its other charges were started only there, and on another site its levels may differ.", "VASP then ran HSE06 on three of the defect's structures and on the perfect cell, with the atoms held. Those are the states that were stable in r²SCAN or might become so, and the hybrid hasn't tested any other charge. The valence-band top is the perfect cell's highest level, moved by r²SCAN's step from its k-point to the true top, and the gap of 4.0 eV is HSE06's by our DFT code.", "As the Fermi level rises through the gap, the defect's charge goes from +2 to +1, then 0. (+2/+1) lies 2.93 eV above the valence-band top and 1.06 eV below the conduction-band bottom. (+1/0) lies 3.63 eV above the valence-band top and 0.36 eV below the conduction-band bottom. No negative state was found to be stable in the gap.", "Counting from the valence-band top, the study from r²SCAN's energies, in the same gap, has (+2/+1) at 2.88 eV; (+1/0) at 3.67 eV.", "At a charge of +2, its 2 nearest Y (at first 2.22 Å away) move about 0.15 Å outwards. At a charge of +1, with one unpaired electron and 55% of the atoms' spin on two Y, its 2 nearest Y (at first 2.22 Å away) move about 0.05 Å outwards. At a charge of 0, its 2 nearest Y (at first 2.22 Å away) move about 0.05 Å outwards.", "No run was made at a negative charge, since the search stops where PBEsol shows no level of the defect's own for more electrons, so such a state isn't ruled out.", "HSE06 often makes so wide a gap too narrow, by a few tenths of an eV or, in the widest, by over 2 eV, so levels may lie further from one edge or both than is given, and one just inside the true gap may be missed.", "The remaining notes are on the crystal's structure and ground state.", "Learned potentials relaxed some other structures of this formula and put them higher, and DFT didn't calculate them, so one may still be lower."]}, "run_times": {"this_property": ["Our DFT code, r²SCAN single point (11 atoms, 64 k-points): 3 s on 4 vCPUs (AMD EPYC 9R45).", "Our DFT code, HSE06 single point (11 atoms, 64 k-points): 11 min on 16 vCPUs (AMD EPYC).", "Our DFT code, r²SCAN single point with band energies (11 atoms, 147 k-points, bands at 4 k-points): 9 s on 4 vCPUs (AMD EPYC).", "Our DFT code, r²SCAN DFPT Γ-point phonons, permittivity and Born charges with their ground state (11 atoms, 72 k-points, further k-points of its own for the field's response): 20 s on 16 vCPUs (AMD EPYC).", "pydefect, finite-size charge corrections, 9 runs: 2 to 3 s each on 4 vCPUs, summing to 19 s.", "Its runs, timed or not, include those on the perfect crystal, and the semilocal search for the defect's structures."]}}